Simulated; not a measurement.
{"formula": "HfZn2Ga2", "space_group": "Cmcm", "property": "orbital make-up of the electronic states", "method": {"name": "r²SCAN, with Löwdin's projections of the states", "program": "our DFT code", "known_error": "In our tests on 61 crystals, our DFT code and VASP agreed within 0.05 eV on a centre and 1 point on a share nine times in ten, but another choice of orbitals often changes a share by 10 to 60% of itself, and typically moves a centre by 0.1 eV, or by 0.3 for an early metal's d and 0.7 for a metal's p."}, "notes": ["Our DFT code projects the states on free atoms' orbitals, made orthogonal by Löwdin's method, and our own script averages over energy, so counts and shares are approximate.", "A shell's centre is the mean energy of the middle 80% of its filled states, over all its element's atoms, and its marks are the means around their 10% and 90% points. Its count includes its share of the bonds, so a formally empty shell has one too.", "In our tests against measurement (in arXiv:1505.05245 and arXiv:2007.11150), r²SCAN put the d states of Zn and Cd 1.6 to 3.2 eV too high.", "Energies are from the Fermi level, and states are counted down to −17 eV. A shell may have gaps between its marks, so its centre is a mean and needn't be a level. Weight in a distant band can pull a mark far out, and the centre too.", "Densities of states are of both spins, and are converged to about 5%, except beside narrow peaks and in dips. Those at the Fermi level are averaged over about 0.1 eV, so beside a steep edge they take in its tail.", "The rest of the states lies in shells that aren't named, such as most elements' outer s, or in no orbital, as between the atoms. Most metals' empty p shells aren't projected on, so their neighbours' counts and shares take in part of that weight.", "These states are calculated without spin–orbit coupling, which would split Hf 5d."], "values": {"filled_shells": {"Hf 5d": {"electrons_per_atom": 3.5, "centre_eV": -2.34, "lower_mark_eV": -6.7, "upper_mark_eV": -0.5}, "Zn 3d": {"electrons_per_atom": 10.0, "centre_eV": -7.82, "lower_mark_eV": -8.5, "upper_mark_eV": -7.3}, "Ga 4s": {"electrons_per_atom": 1.1, "centre_eV": -6.36, "lower_mark_eV": -9.6, "upper_mark_eV": -2.4}, "Ga 4p": {"electrons_per_atom": 2.3, "centre_eV": -3.44, "lower_mark_eV": -8.2, "upper_mark_eV": -0.9}}, "states_at_the_fermi_level_per_eV_per_atom": 0.28, "mean_states_per_eV_per_atom_in_ranges_from_the_fermi_level": {"−1.5 to 0 eV": 0.46, "−0.3 to 0 eV": 0.29, "0 to 0.3 eV": 0.29, "0 to 1.5 eV": 0.25}, "shares_at_the_fermi_level_percent": {"Hf 5d": 49, "Ga 4p": 25, "Ga 4s": 3, "Zn 3d": 1, "the rest": 22}, "states_at_the_fermi_level_per_eV_per_atom_of_its_element": {"Hf 5d": 0.69, "Zn 3d": 0.008, "Ga 4s": 0.022, "Ga 4p": 0.17}}, "structure": {"cell": {"a": 3.895, "b": 21.212, "c": 3.88}, "sites": [["Hf", "4c", 0, 0.1447, 0.25], ["Zn", "4c", 0, 0.5446, 0.25], ["Zn", "4c", 0, 0.9595, 0.25], ["Ga", "4c", 0, 0.3646, 0.25], ["Ga", "4c", 0, 0.7497, 0.25]], "relaxed_in": "r²SCAN", "starting_structure": "a calculated one from the Alexandria database"}, "ground_state": {"method": "r²SCAN", "program": "our DFT code", "energy_above_hull_meV_per_atom": 38, "magnetic_order": "none"}, "notes_on_the_results": {"notes": ["Within 1.5 eV of the Fermi level the density of states, per eV and atom and averaged over about 0.1 eV, is highest (0.68) at −1.20 eV. It stays above half of that from −2.73 to −0.48 eV, which reaches beyond those 1.5 eV. Within 1.5 eV of the Fermi level it is lowest (0.15) at +1.20 eV."]}, "run_times": {"this_property": ["Our DFT code, r²SCAN single point with density of states (10 atoms, 9×9×9 k-mesh, 17×17×17 k-mesh for the density of states): 51 s on 16 vCPUs (AMD EPYC)."]}}